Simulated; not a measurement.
{"formula": "PrMn6Sn6", "space_group": "Immm", "property": "magnetic ground state among collinear orders", "method": {"name": "r²SCAN", "program": "our DFT code", "known_error": "On metals of V to Ni other than oxides and halides in our tests, it told rightly whether a magnet has a net moment or is an antiferromagnet in 82 of 96, made strong magnets' net moments 14% too large on average, and gave moments to 13 of 22 that have no magnetic order. Its competing phases and elements may have used any of our builds. Put on one zero, their energies agreed within 0.13 meV per atom in nine of ten, but about one magnetic run in fifty ended in another state."}, "notes": ["The moments are spins alone, and a site's is that within a sphere whose radius is about 0.4 of its atom's shortest bond.", "A label such as Pr1 counts that element's sites, in the structure's order.", "The values with spin–orbit coupling rest on a further run, with no atom moved and the spins started along c. All the others leave it out. That run, and the one without it on the same k-points, are VASP's in r²SCAN, since our DFT code can't add it with our PAW files that hold 4f electrons in the core. VASP's hold them there too.", "Moments that are too large can reverse the polarisation's sign, as they do in iron.", "Pr is calculated as trivalent, with its 4f electrons held in the core, so their moment and levels are left out. Its PAW file is pslibrary's, regenerated with an added f projector that was set by agreement with VASP.", "In our tests r²SCAN made most magnetic metals' net moments too large, a few by over half. A weak moment can be several times too large, and even a large one may not be real.", "The ground state's values with spin–orbit coupling are our DFT code's without it, plus the changes that VASP finds in r²SCAN, since our DFT code can't add it with our PAW files that hold 4f electrons in the core.", "r²SCAN's large moments on Mn made several metals' volumes over 5% too large in our tests."], "caution": "Some of these results are doubtful; see the notes after them.", "values": {"magnetic_order_without_4f_moments": "ferrimagnetic", "kind_of_order_is_decided_in_this_method": false, "net_moment_without_4f_moments_μB_per_formula_unit": 2.27, "magnetisation_without_4f_moments_T": 0.1, "site_moments_without_4f_moments_μB": {"Pr1": -0.17, "Pr2": 0.06, "Mn1": 3.65, "Mn2": -3.7, "Mn3": -3.82, "Mn4": 3.77, "Sn1": -0.13, "Sn2": -0.06, "Sn3": 0.12, "Sn4": -0.11, "Sn5": -0.12, "Sn6": 0.14, "Sn7": -0.05, "Sn8": 0.04}, "spin_polarisation_at_fermi_level_percent_without_4f_moments": -5, "with_spin_orbit": {"sizes_of_spin_moments_without_4f_moments_μB": {"Pr": {"from": 0.05, "to": 0.16}, "Mn": {"from": 3.64, "to": 3.83}}, "net_spin_moment_without_4f_moments_μB_per_formula_unit": 2.28}, "without_it_on_the_same_k_points": {"sizes_of_spin_moments_without_4f_moments_μB": {"Pr": {"from": 0.05, "to": 0.16}, "Mn": {"from": 3.65, "to": 3.83}}, "net_spin_moment_without_4f_moments_μB_per_formula_unit": 2.28}, "list_of_orders": [{"order": "parallel spins", "energy_meV_per_magnetic_atom": 0}, {"order": "the ground state's order (spins opposed in all of the Mn3–Mn4 pairs at 2.87 Å, none of the Mn2–Mn3 pairs at 2.87 Å and none of the Mn2–Mn2 pairs at 2.88 Å)", "energy_meV_per_magnetic_atom": 3.4}, {"order": "spins opposed in none of the Mn3–Mn4 pairs at 2.87 Å, half of the Mn2–Mn3 pairs at 2.87 Å and none of the Mn2–Mn2 pairs at 2.88 Å", "energy_meV_per_magnetic_atom": 5.6}]}, "structure": {"cell": {"a": 5.781, "b": 9.138, "c": 29.627}, "sites": [["Pr", "2a", 0, 0, 0], ["Pr", "4j", 0.5, 0, 0.169], ["Mn", "4h", 0, 0.2539, 0.5], ["Mn", "8k", 0.25, 0.25, 0.25], ["Mn", "8l", 0, 0.2526, 0.166], ["Mn", "16o", 0.2509, 0.2477, 0.0835], ["Sn", "4g", 0, 0.3394, 0], ["Sn", "4i", 0, 0, 0.1121], ["Sn", "4i", 0, 0, 0.2238], ["Sn", "4i", 0, 0, 0.4459], ["Sn", "4j", 0.5, 0, 0.0559], ["Sn", "4j", 0.5, 0, 0.2793], ["Sn", "4j", 0.5, 0, 0.3935], ["Sn", "8l", 0, 0.1575, 0.3311]], "relaxed_in": "r²SCAN", "starting_structure": "a calculated one from the Materials Project"}, "ground_state": {"method": "r²SCAN", "program": "our DFT code", "energy_above_hull_meV_per_atom": 14}, "notes_on_the_results": {"notes": ["By their coarse meshes of k-points, the list's energies can be several meV off.", "The polarisation is averaged over about 0.1 eV, and is negative since it favours the minority spin.", "The magnetic order is undecided, since the lowest states are too close to rank with confidence. One of them has a net moment of 21.5 μB per formula unit, and the values are for another. Spins are opposed in all of the Mn3–Mn4 pairs at 2.84 Å and in none of the Mn1–Mn4 pairs at 2.86 Å.", "This is the lowest state found from 80 collinear starts. The list's distances and energies, per Mn, are from rougher runs with fewer k-points, on the structure relaxed from parallel spins. With the two compared states relaxed and with the full k-points, this state lies 0.8 meV per Mn below parallel spins. The list leaves out further states, from +7.5 up.", "By our own fit to the orders' energies, the couplings compete. So a non-collinear order, which this search leaves out, may be lower."]}}